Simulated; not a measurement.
{"formula": "Mg2InTaO6", "space_group": "R3", "property": "band gap under pressure", "method": {"name": "r²SCAN, from cells of slightly less and more volume with the shape and atoms relaxed, at 0 K", "program": "dft", "known_error": "In our tests of r²SCAN on nine mostly stiff crystals without moments, the gap's dE/d ln V was on average 1.0 eV from the measured one and its dE/dP 7 meV per GPa, though a soft crystal's error per GPa can be many times that."}, "notes": ["The slopes leave out spin–orbit coupling, which can change them.", "The remaining notes are on the crystal's structure and ground state.", "In a wide-gap oxide of Ti, V, Nb, Ta, Mo or W, the gap in r²SCAN is typically 0 to 15% below the measured edge of absorption, by our tests."], "values": {"gap_slope_with_pressure_meV_per_GPa": 19.1, "gap_slope_with_log_volume_eV": -3.23, "least_direct_gap_slope_with_log_volume_eV": -3.51, "hydrostatic_bulk_modulus_GPa": 169}, "structure": {"cell": {"a": 5.241, "c": 14.131}, "sites": [["Mg", "3a", 0, 0, 0], ["Mg", "3a", 0, 0, 0.5003], ["In", "3a", 0, 0, 0.2135], ["Ta", "3a", 0, 0, 0.7071], ["O", "9b", 0.009, 0.7143, 0.6087], ["O", "9b", 0.0275, 0.3421, 0.7699]], "relaxed_in": "r²SCAN", "starting_structure": "a calculated one, made by putting other elements into a structure from the Materials Project or the Crystallography Open Database and relaxing it with the learned potential PET-OMat"}, "ground_state": {"method": "r²SCAN", "program": "dft", "energy_above_hull_meV_per_atom": 21, "band_gap_eV": 4.46, "band_gap_with_spin_orbit_eV": 4.42, "magnetic_order": "none"}, "notes_on_the_results": {"notes": ["With 2% less and more volume (steps of 0.02 in ln V), and the shape and atoms relaxed, the pressure changes by +3.52 and −3.24 GPa, which is a bulk modulus of 169 GPa. Each 1% of volume changes a by 0.31% and c by 0.39%.", "The r²SCAN gap changes by +62 meV when squeezed and by −67 meV when stretched, so dE/d ln V is −3.23 eV and dE/dP is 19.1 meV per GPa.", "The least direct gap changes by +68 meV when squeezed and by −72 meV when stretched, so its dE/d ln V is −3.51 eV and its dE/dP is 20.8 meV per GPa."]}, "run_times": {"this_property": ["r²SCAN relaxation in a fixed cell, 5 runs (10 atoms, 7×7×7 k-mesh): from 6 s (1 step) to 15 s (6 steps) on 16 vCPUs (AMD EPYC), summing to 53 s.", "r²SCAN single point with band energies, 3 runs (10 atoms, 98 k-points, bands at 53 k-points): 10 to 11 s each on 4 vCPUs (AMD EPYC), summing to 32 s.", "Together these used 16 vCPU-minutes."]}}